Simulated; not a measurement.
{"property": "adsorption energy", "adsorbate": "XeF2", "adsorbate_name": "xenon difluoride", "adsorbate_formula": "F2Xe", "surface": "bare RuAl(110)", "series": ["Adsorption of fluorinating gases on bare RuAl(110), changing the gas", "Adsorption of XeF2 on bare silicides and aluminides, changing the compound"], "definition": "The energy of the slab with one adsorbate, less those of the relaxed clean slab and the free adsorbate, so that a negative one means binding. It has no zero-point, thermal or spin–orbit term.", "method": "Plane-wave PAW DFT, with a dipole correction and Gaussian smearing of 0.2 eV, extrapolated to none. r²SCAN+rVV10 relaxed the slabs at a cutoff of 570 eV with a shifted 2×2 mesh, and their energies are single points with a Γ-centred 3×3 mesh. rev-vdW-DF2 and vdW-DF2 each relaxed the lowest structure and its references again, with no search of its own (so a looser form may be lower in it) and with the slab scaled to its own lattice, at 510 eV (570 for vdW-DF2). The free adsorbate is in a box, at Γ with 0.01 eV of smearing. The DFT code's cutoffs are the middle of a smooth edge, and its single points have its search for lower electronic states. The slab's runs have no spin, though r²SCAN+rVV10 would lower the clean one's free energy at this smearing by 0.04 eV by making it magnetic, which is probably an artefact.", "slab": "The slab was cut from the bulk crystal, with 4 atomic layers. The lowest 2 are held at the bulk's places. Its cell has 32 Ru and 32 Al, and one adsorbate on one side, which is 1.00 per nm².", "search": "The learned potential PET-MAD with D3 and another learned potential proposed poses from 208 starts and 24 further moves. DFT took a few steps in 9 trials, and went on to relax 5. The search was for the whole molecule, and didn't look for its reactions, whose products may lie much lower. Starts were put in contact, so a barrier may lie between the gas and a structure here.", "known_errors": "Against 21 measured energies of atoms, CH₃, CO and NO on late transition metals, most at a higher coverage than ours, r²SCAN+rVV10 failed our check. It missed them by 0.55 eV on average (23% of their mean), always binding too strongly, and changes between like cases by 0.14 eV (38%). The other methods' errors in the energies were 20% in rev-vdW-DF2, 8% in vdW-DF2 and 8% in RPBE. For CO and NO alone r²SCAN+rVV10's error was 51%, and it put CO on another site on 4 of 5 metals where it is measured on top. None of those adsorbates had F or Xe. Against the RPA on its own structures, on Cu, Ru, Mo and TiN, r²SCAN+rVV10 bound molecules more strongly by 0.42 eV on average (44%, in 38 cases), and atoms and radicals by 0.45 eV (12%, in 17). rev-vdW-DF2 did so by 21% and 13%. In 70 random cases, two searches that were at least as thorough as this one differed by over 0.05 eV in five (by up to 1.2 eV, or about 50%), and in a sixth only one of them found a minimum with the molecule whole. So a lower structure is missed in a few per cent or more. In 25 cases, 1.3 to 2 times the area moved the energy by 0.02 eV on average (1%), and 0.19 at most. On ten metallic faces two more held layers moved CO's and O's energies by 0.06 eV on average (2%), and by 0.13 at most.", "outcome": "No start stayed whole when DFT relaxed it, even one that began with no bond to the surface, so there is no value for the whole adsorbate. The rest is for the lowest product of those starts or of the same at other sites, which needn't be the lowest that there is.", "energy_of_that_product_eV": {"r²SCAN+rVV10": -6.48, "rev-vdW-DF2": -5.89, "vdW-DF2": -6.15}, "agreement": "The 3 functionals agree on the sign. They span 0.59 eV, or 9% of r²SCAN+rVV10's value.", "in_r²SCAN+rVV10": {"geometry": {"about": "A bond here is a distance within 0.4 Å of the sum of two covalent radii, or 0.3 Å with H.", "binding": "It is split into Xe (bonded to the surface's Ru), F (bonded to the surface's Al) and F (bonded to the surface's Al and Ru). Within the adsorbate 2 Xe–F bonds opened.", "bonds_to_the_surface": {"adsorbate F (which had bonds to 1 Xe) to surface Al": {"ang": [1.76, 1.76], "bond_index_ICOBI": [0.46, 0.46]}, "adsorbate Xe (which had bonds to 2 F) to surface Ru": {"ang": [2.93], "bond_index_ICOBI": [0.15]}, "adsorbate F (which had bonds to 1 Xe) to surface Ru": {"ang": [2.42], "bond_index_ICOBI": [0.1]}}, "height_of_its_lowest_F_over_the_outermost_Al_and_Ru_ang": 1.54, "largest_move_in_the_slab_but_for_H_ang": {"Al": 0.2}, "shortest_distance_to_its_periodic_images_ang": 6.38}, "rVV10's_term_within_the_whole_eV": -0.31, "bader_charges_e": {"net_on_the_adsorbate's_atoms": -1.66, "at_its_closest_bonds_before_and_after": {"surface Al": [1.72, 2.09], "adsorbate Xe (which had bonds to 2 F)": [1.21, 0.07], "adsorbate F (which had bonds to 1 Xe)": [-0.6, -0.86], "surface Ru": [-1.84, -1.86]}}, "dipole_of_the_free_adsorbate_debye": 0.0, "work_function_clean_and_covered_eV": [4.82, 4.66], "d_band_centre_of_the_clean_site_from_the_fermi_level_eV": {"Ru": -0.92}, "other_relaxed_structures": [{"binding": "It is split into Xe (bonded to the surface's Ru), F (bonded to the surface's Al) and F (bonded to the surface's Al and Ru). Within the adsorbate 2 Xe–F bonds opened.", "energy_from_the_same_zero_eV": -6.41}], "structure": {"about": "In Å, from the slab's nearest atom, with z along the outward normal.", "cell_ang": [[11.907, 0.0, 0.0], [-5.954, 8.42, 0.0], [0.0, 0.0, 27.0]], "adsorbate": ["Xe 1.70 -1.94 2.91", "F -0.04 0.98 1.46", "F 0.10 -4.82 1.46"], "nearest_atoms_of_the_slab": ["Al 0.00 0.00 0.00", "Al -0.01 -3.84 0.00", "Ru 1.39 -6.18 -0.07", "Ru -1.38 2.35 -0.08", "Ru 1.39 2.35 -0.08", "Ru -1.39 -6.20 -0.09", "Ru 1.62 -1.92 -0.02", "Al 3.01 -4.12 -0.12", "Al -3.01 0.30 -0.09", "Al 2.99 0.29 -0.11", "Al -2.98 -4.15 -0.09", "Ru -1.63 -1.92 -0.12", "Al 0.03 -8.35 -0.09", "Al 0.00 4.51 -0.09", "Al 0.00 2.30 -2.19", "Al 0.01 -6.14 -2.19"]}}, "as_the_other_functionals_relaxed_it": {"rev-vdW-DF2": {"lattice_longer_by_percent": 0.5, "binding": "It is split into Xe (bonded to the surface's Ru) and 2 × F (bonded to the surface's Al). Within the adsorbate 2 Xe–F bonds opened.", "bond_from_its_F_to_Al_ang": 1.77}, "vdW-DF2": {"lattice_longer_by_percent": 2.7, "binding": "It is split into Xe (with no bond to the surface) and 2 × F (bonded to the surface's Al). Within the adsorbate 2 Xe–F bonds opened.", "bond_from_its_F_to_Al_ang": 1.76}}, "orbital_levels_from_the_vacuum_eV": {"about": "An empty level within 1.2 eV of the vacuum is left out.", "r²SCAN+rVV10": {"free_adsorbate": {"highest_filled": -8.55, "lowest_empty": -3.85}}}, "runs_below": "They are those on the slab with its adsorbate, and any that ran out of memory. The references' had like inputs, and are left out with their warnings. The first steps were stopped after six on purpose, which the DFT code can call a failure.", "run_times": ["relaxations with a learned potential, and not DFT (67 atoms): 29 s on one shared H100.", "search for poses with the learned potential PET-MAD-S 1.6.0 and D3 (67 atoms): 351 s on 16 vCPUs (Intel Xeon).", "r²SCAN+rVV10 first steps from several poses in the DFT code, 3 runs (67 atoms): 107 to 724 s each on 8 vCPUs (AMD EPYC, Intel Xeon).", "r²SCAN+rVV10 relaxation, 3 runs (67 atoms): 68 to 376 s each on 8 vCPUs (AMD EPYC, Intel Xeon).", "r²SCAN+rVV10 single point, 2 runs (67 atoms): 199 to 471 s each on 8 vCPUs (AMD EPYC).", "rev-vdW-DF2 relaxation (67 atoms): 93 s on 8 vCPUs (AMD EPYC).", "rev-vdW-DF2 single point (67 atoms): 186 s on 8 vCPUs (Intel Xeon).", "vdW-DF2 relaxation (67 atoms): 125 s on 8 vCPUs (AMD EPYC).", "vdW-DF2 single point (67 atoms): 87 s on 8 vCPUs (Intel Xeon)."]}